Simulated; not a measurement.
{"formula": "Np2N3", "space_group": "Ia-3", "property": "magnetic ground state among collinear orders", "method": {"name": "r²SCAN", "program": "dft", "known_error": "On compounds of Ce, Yb and the actinides in our tests, it told rightly whether a magnet has a net moment or is an antiferromagnet in 29 of 41, and gave moments to 30 of 43 that have no magnetic order. Its competing phases and elements may have used any of our builds. Put on one zero, their energies agreed within 0.13 meV per atom in nine of ten, but about one magnetic run in fifty ended in another state."}, "notes": ["The moments are spins alone, and a site's is that within a sphere whose radius is about 0.4 of its atom's shortest bond.", "A label such as Np1 counts that element's sites, in the structure's order.", "The values with spin–orbit coupling rest on a further run, with no atom moved and the spins started along c. All the others leave it out. A small change in an actinide's spin doesn't show that the coupling matters little.", "The polarisation is averaged over about 0.1 eV.", "A partly filled 5f shell has several states in r²SCAN, and a calculation can end in one that is up to 0.1 eV per atom above the lowest, with another gap and another ranking of the magnetic orders. In our tests, r²SCAN's volumes for metals with moments on uranium, plutonium or americium ran from 6% too small to 15% too large.", "The moments on neptunium are the spins alone, without the orbital moment, which opposes the spin and is usually as large or larger. The real moments on neptunium, and their order, may be quite different, and in many such metals they vanish.", "The fillings of the 5f orbitals in these states weren't compared, so some of the difference between them may not be a coupling of the spins.", "r²SCAN can give a metal moments that are too large, or that the real one lacks, and can choose the wrong order."], "caution": "Some of these results are doubtful; see the notes after them.", "structure": {"cell": {"a": 10.697}, "sites": [["Np", "8a", 0, 0, 0], ["Np", "24d", 0.2773, 0, 0.25], ["N", "48e", 0.0993, 0.1312, 0.6323]], "relaxed_in": "r²SCAN", "starting_structure": "a measured one from the Crystallography Open Database"}, "values": {"magnetic_order": "ferromagnetic", "kind_of_order_is_decided_in_this_method": true, "net_moment_μB_per_formula_unit": 5.0, "magnetisation_T": 0.76, "site_moments_μB": {"Np1": 2.01, "Np2": 2.43, "N": -0.2}, "spin_polarisation_at_fermi_level_percent": 100, "whole_band_gap_of_the_insulating_spin_eV": 2.49, "with_spin_orbit": {"sizes_of_spin_moments_μB": {"Np": {"from": 1.85, "to": 2.27}, "N": 0.18}, "net_spin_moment_μB_per_formula_unit": 4.72}, "without_it_on_the_same_k_points": {"sizes_of_spin_moments_μB": {"Np": {"from": 2.01, "to": 2.43}, "N": 0.2}, "net_spin_moment_μB_per_formula_unit": 5.0}, "list_of_orders": [{"order": "parallel spins", "energy_meV_per_magnetic_atom": 0}, {"order": "spins opposed in 1/4 of the Np1–Np2 pairs at 3.58 Å", "energy_meV_per_magnetic_atom": 40}, {"order": "spins opposed in 1/6 of the Np1–Np2 pairs at 3.58 Å", "energy_meV_per_magnetic_atom": 66}, {"order": "spins opposed in half of the Np1–Np2 pairs at 3.58 Å", "energy_meV_per_magnetic_atom": 92}]}, "ground_state": {"method": "r²SCAN", "program": "dft", "energy_above_hull_meV_per_atom": 0}, "notes_on_the_results": {"notes": ["By their coarse meshes of k-points, the list's energies can be several meV off.", "This is the lowest state found from 12 collinear starts. The list's distances and energies, per Np, are from rougher runs with fewer k-points, on the structure relaxed from parallel spins. The best other state turns over less often than the simplest orders do, as with two layers up and two down, or unevenly, as with one spin in four. None of those simplest orders was found below the state without moments. Against parallel spins, that lies at +1209 meV per Np with the full k-points. The list leaves out further states, from +99 up.", "It is a half-metal, with its gap in the minority spin. DFT can miss strong correlation in the 5f bands of neptunium, so the real states at the Fermi level may be quite different.", "Spin–orbit coupling takes the ground state's density of states at the Fermi level from 0.31 to 0.38 per eV per atom."]}}